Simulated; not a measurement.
{"material": "amorphous SiO₂/largely crystalline HfO₂ with an oxide layer of 75% Ac and 25% Mg", "family": "dipole layers between amorphous silica and largely crystalline hafnia", "design": {"dopant": "Mg", "codopant": "Ac", "share": 75}, "added_cations_1e14_per_cm2": {"Ac": 5.44, "Mg": 1.81}, "method": "Learned potentials made this structure. NEP89 quenched the two films, and PET-MAD relaxed them, and then, with every mass set to 25 u, melted the middle of the stack at 5000 K, held it at 3200 K for 4.5 ps, cooled it to 1400 K in 9 ps and then to 100 K, and relaxed it. r²SCAN at 500 eV (PAW, Γ point, dipole correction) then relaxed it for up to 12 steps, towards 0.12 eV/Å. Atoms tagged 0 stayed where the potentials put them, and those tagged 2 moved as one body. The undoped stacks' and crystalline oxides' values were calculated beforehand in the DFT code, with the same PAW files. A threshold shift is the vacuum step of a blank, which is the same stack with a layer of HfO₂, less this stack's.", "check_against_measurements": "This method missed its check: for six elements, differences between mean shifts were 0.32 V off, where 0.25 was allowed and predicting no change gives 0.44. That supports a large change's direction, and not its size. The other quantities are unchecked. No measured shift was compared for Ac.", "limits": "There is no silicon channel, gate metal or fixed charge, and the layer was put at the interface by hand. The potentials have no explicit long-range electrostatics. PET-MAD's energies favour large dipoles more than r²SCAN's do, so it probably exaggerates differences between layers. The slab's free faces can set its gap. The melt's height is fixed by an assumed volume for each oxide, which the added thickness mostly repeats.", "note": "This is one small glass. Its step scatters from glass to glass by 0.6 to 1.2 V, depending on the layer, so only the mean of many is a prediction. A state's shares are as the DFT code divides it among the atoms, and another division would give other shares.", "zero_of_the_shifts": "The blank only adds HfO₂ to HfO₂, which should shift nothing, yet its vacuum step lies 0.26 ± 0.05 V from that of the stack with no layer, for an unknown cause. So the zero of these shifts is unsure by about that much, and those from the blank were mostly more negative than the measured ones.", "threshold_shift_of_all_cells_V": {"mean": -0.437, "standard_error": 0.076, "cells": 127, "mean_from_the_stack_with_no_layer": -0.168}, "r2SCAN": {"vacuum_step_hafnia_less_silica_eV": -0.026, "slab_gap_eV": 3.554, "highest_filled_state_shares": {"O": 0.94, "Si": 0.0, "Hf": 0.05, "Ac": 0.01, "Mg": 0.0}, "lowest_empty_state_shares": {"O": 0.63, "Si": 0.1, "Hf": 0.05, "Ac": 0.16, "Mg": 0.07}, "threshold_shift_V": -1.764, "largest_force_left_eV_per_angstrom": 0.095, "dopants": {"Ac": {"effective_coordination_number": 5.26, "oxygen_bond_angstrom": 2.511, "share_of_its_oxygens_on_Si": 0.18, "share_of_its_oxygens_on_Hf": 0.68}, "Mg": {"effective_coordination_number": 3.9, "oxygen_bond_angstrom": 2.004, "share_of_its_oxygens_on_Si": 0.71, "share_of_its_oxygens_on_Hf": 0.0}}, "Si_O_Si_bridges": 46, "oxygens_on_one_Si": 5, "O_O_bonds": 0}, "structure_from_the_learned_potentials": {"cell_angstrom": [10.5, 10.5, 30.0], "elements": "O O Si O Si O Si O O O O Si O Si O O Si O O O O O O Si O O O O Si O O O Si Si Si O O Si O O Si O Si O O Si Si O O Si O Si Si O Si Si O O O O O O O O O O O Si O O Si Si Hf O O Hf O Hf Hf O O O O O O Hf O Hf O O O O O Hf Hf O Hf Hf O O Hf Hf O O Hf Hf Hf O O Hf O Hf O O O O O O Hf Hf O O O Hf O Hf O O O O O O O O O O O O Hf O O O Hf Hf Ac Ac Ac Mg O O Ac O Ac O Mg O O Ac O O O O O", "tags": "1110001100010010101011111100111101111010010011000101000010111001101101012222221122122222112122221221112112112121112222121212112111211111211211211111111111111111111", "positions_angstrom": [[6.959, 2.641, 10.64], [3.465, 5.856, 10.134], [9.233, 4.298, 11.879], [10.055, 2.446, 9.281], [4.059, 4.326, 6.331], [10.076, 6.903, 8.123], [2.589, 6.878, 11.025], [8.134, 0.965, 12.647], [9.13, 8.247, 6.244], [6.52, 6.773, 8.086], [8.006, 0.011, 6.176], [5.003, 8.535, 11.605], [5.602, 4.932, 6.265], [1.937, 6.441, 6.023], [1.238, 7.347, 10.122], [5.473, 0.71, 6.913], [6.29, 6.01, 12.476], [7.048, 4.171, 8.318], [7.673, 6.925, 12.508], [9.766, 10.467, 8.029], [9.295, 0.396, 10.495], [5.434, 8.068, 10.051], [1.806, 1.758, 10.387], [3.306, 1.727, 9.755], [6.244, 5.13, 11.058], [9.218, 9.028, 12.199], [3.003, 5.303, 5.485], [2.064, 6.485, 7.648], [9.443, 0.191, 12.08], [9.826, 5.53, 12.681], [1.501, 4.224, 9.526], [5.117, 7.134, 12.523], [3.913, 1.186, 6.757], [7.844, 8.298, 11.657], [7.132, 4.163, 10.007], [4.497, 9.814, 12.746], [1.936, 6.211, 12.347], [9.46, 9.825, 6.539], [8.646, 4.634, 10.407], [7.665, 1.368, 8.371], [1.809, 9.397, 6.28], [8.095, 7.85, 10.106], [6.841, 5.403, 7.262], [6.835, 9.361, 8.289], [6.578, 9.234, 11.836], [0.744, 2.959, 10.194], [6.793, 7.977, 9.145], [0.389, 10.054, 5.755], [3.007, 0.001, 6.048], [4.352, 0.887, 12.368], [3.948, 2.685, 6.039], [3.1, 4.514, 9.328], [1.074, 7.456, 8.484], [0.328, 6.162, 5.718], [9.141, 1.09, 9.045], [9.542, 6.713, 6.596], [9.864, 1.302, 18.517], [3.537, 4.511, 7.812], [4.219, 0.832, 10.739], [5.661, 1.826, 12.794], [0.102, 3.387, 11.637], [3.166, 1.264, 8.203], [1.465, 8.93, 7.843], [2.976, 1.397, 13.102], [3.309, 8.283, 11.356], [2.218, 7.992, 5.518], [0.33, 0.627, 12.792], [7.163, 2.2, 12.214], [8.254, 5.712, 6.483], [3.894, 3.235, 9.95], [6.946, 0.243, 7.419], [1.453, 1.35, 13.826], [9.906, 8.816, 24.078], [2.902, 2.319, 22.509], [8.151, 4.723, 24.504], [8.155, 0.909, 22.989], [9.9, 2.321, 22.506], [4.653, 0.909, 22.992], [2.895, 1.933, 20.296], [8.134, 1.49, 20.818], [2.902, 7.567, 22.492], [1.154, 9.961, 24.51], [4.718, 8.809, 20.554], [8.157, 9.965, 24.51], [9.904, 5.04, 22.69], [6.404, 8.818, 24.082], [6.402, 10.294, 22.7], [1.156, 6.155, 22.972], [9.426, 3.985, 19.531], [4.471, 6.962, 15.665], [4.65, 9.965, 24.515], [1.121, 0.916, 20.81], [9.909, 7.567, 22.49], [2.904, 3.572, 24.09], [6.403, 3.576, 24.086], [8.152, 2.279, 24.462], [4.827, 5.148, 19.168], [9.902, 3.574, 24.088], [9.905, 10.294, 22.694], [6.229, 5.205, 13.885], [8.092, 5.438, 18.95], [5.304, 8.403, 17.101], [4.655, 2.277, 24.466], [0.958, 4.136, 17.587], [6.575, 8.144, 20.272], [1.154, 0.908, 22.988], [10.016, 2.152, 20.35], [6.964, 7.503, 16.093], [1.154, 7.519, 24.448], [0.844, 4.961, 19.424], [1.154, 4.717, 24.506], [6.175, 5.728, 15.816], [4.496, 9.948, 16.201], [6.575, 9.289, 18.376], [6.404, 5.041, 22.684], [8.157, 7.525, 24.444], [6.399, 2.32, 22.505], [2.906, 5.038, 22.692], [3.125, 7.683, 20.246], [8.155, 6.158, 22.97], [4.324, 3.336, 19.774], [4.655, 4.722, 24.506], [1.272, 8.69, 19.794], [2.904, 8.816, 24.08], [1.333, 3.347, 20.396], [8.153, 0.202, 18.024], [1.15, 2.274, 24.463], [4.584, 6.236, 20.828], [8.153, 6.525, 20.747], [6.417, 1.372, 18.748], [6.406, 7.57, 22.492], [4.923, 4.643, 17.075], [0.978, 2.844, 14.235], [3.032, 1.242, 18.415], [6.664, 4.188, 19.654], [0.411, 5.374, 15.27], [4.657, 7.524, 24.444], [6.345, 6.663, 18.76], [6.235, 2.331, 20.424], [2.904, 10.292, 22.696], [1.062, 6.38, 20.889], [4.655, 1.12, 20.932], [4.654, 6.156, 22.971], [9.987, 7.84, 20.387], [1.326, 10.064, 17.759], [9.676, 7.558, 15.677], [2.753, 8.73, 14.367], [0.963, 4.726, 13.467], [1.525, 8.018, 16.415], [1.636, 0.386, 15.116], [2.478, 5.816, 16.584], [0.563, 8.158, 13.884], [5.046, 1.649, 16.976], [8.427, 9.083, 20.175], [0.133, 7.279, 12.259], [7.937, 4.985, 16.862], [7.686, 1.33, 16.508], [9.776, 3.344, 16.226], [9.484, 9.431, 17.201], [2.766, 5.644, 19.005], [9.9, 6.538, 18.742], [3.772, 7.851, 18.269], [8.1, 3.47, 12.767]]}, "structure_after_r2SCAN": {"cell_angstrom": [10.5, 10.5, 30.0], "elements": "O O Si O Si O Si O O O O Si O Si O O Si O O O O O O Si O O O O Si O O O Si Si Si O O Si O O Si O Si O O Si Si O O Si O Si Si O Si Si O O O O O O O O O O O Si O O Si Si Hf O O Hf O Hf Hf O O O O O O Hf O Hf O O O O O Hf Hf O Hf Hf O O Hf Hf O O Hf Hf Hf O O Hf O Hf O O O O O O Hf Hf O O O Hf O Hf O O O O O O O O O O O O Hf O O O Hf Hf Ac Ac Ac Mg O O Ac O Ac O Mg O O Ac O O O O O", "tags": "1110001100010010101011111100111101111010010011000101000010111001101101012222221122122222112122221221112112112121112222121212112111211111211211211111111111111111111", "positions_angstrom": [[7.064, 2.572, 10.598], [3.509, 5.838, 10.09], [9.289, 4.236, 11.901], [10.055, 2.446, 9.281], [4.059, 4.326, 6.331], [10.076, 6.903, 8.123], [2.612, 6.823, 11.001], [8.224, 0.847, 12.626], [9.13, 8.247, 6.244], [6.52, 6.773, 8.086], [8.006, 0.011, 6.176], [5.071, 8.456, 11.614], [5.602, 4.932, 6.265], [1.937, 6.441, 6.023], [1.281, 7.335, 10.098], [5.473, 0.71, 6.913], [6.362, 5.908, 12.423], [7.048, 4.171, 8.318], [7.757, 6.789, 12.379], [9.766, 10.467, 8.029], [9.314, 0.347, 10.461], [5.439, 8.073, 10.035], [1.834, 1.709, 10.362], [3.34, 1.698, 9.755], [6.256, 5.059, 10.99], [9.312, 8.918, 12.122], [3.003, 5.303, 5.485], [2.064, 6.485, 7.648], [9.531, 0.076, 12.036], [9.88, 5.412, 12.779], [1.535, 4.18, 9.512], [5.194, 7.037, 12.512], [3.913, 1.186, 6.757], [7.929, 8.201, 11.618], [7.193, 4.114, 10.0], [4.59, 9.764, 12.659], [1.971, 6.089, 12.279], [9.46, 9.825, 6.539], [8.696, 4.607, 10.43], [7.665, 1.368, 8.371], [1.809, 9.397, 6.28], [8.124, 7.83, 10.038], [6.841, 5.403, 7.262], [6.835, 9.361, 8.289], [6.661, 9.115, 11.851], [0.777, 2.915, 10.181], [6.793, 7.977, 9.145], [0.389, 10.054, 5.755], [3.007, 0.001, 6.048], [4.454, 0.825, 12.278], [3.948, 2.685, 6.039], [3.129, 4.482, 9.336], [1.074, 7.456, 8.484], [0.328, 6.162, 5.718], [9.141, 1.09, 9.045], [9.542, 6.713, 6.596], [10.437, 1.065, 18.327], [3.537, 4.511, 7.812], [4.314, 0.783, 10.645], [5.765, 1.738, 12.722], [0.168, 3.348, 11.624], [3.166, 1.264, 8.203], [1.465, 8.93, 7.843], [3.081, 1.373, 12.944], [3.36, 8.192, 11.393], [2.218, 7.992, 5.518], [0.454, 0.478, 12.672], [7.274, 2.092, 12.165], [8.254, 5.712, 6.483], [3.928, 3.207, 9.948], [6.946, 0.243, 7.419], [1.595, 1.17, 13.711], [10.46, 8.539, 23.875], [3.456, 2.042, 22.306], [8.705, 4.446, 24.302], [8.709, 0.632, 22.787], [10.455, 2.044, 22.304], [5.207, 0.632, 22.79], [3.448, 1.686, 20.112], [8.695, 1.193, 20.589], [3.457, 7.29, 22.29], [1.708, 9.684, 24.307], [5.221, 8.553, 20.436], [8.711, 9.688, 24.308], [10.459, 4.762, 22.487], [6.959, 8.541, 23.879], [6.957, 10.017, 22.498], [1.71, 5.878, 22.77], [9.991, 3.678, 19.223], [4.973, 6.701, 15.623], [5.205, 9.687, 24.313], [1.678, 0.652, 20.597], [10.463, 7.29, 22.287], [3.459, 3.295, 23.888], [6.958, 3.298, 23.883], [8.706, 2.002, 24.259], [5.373, 4.858, 18.994], [10.457, 3.296, 23.886], [10.46, 10.016, 22.491], [6.384, 5.028, 13.769], [8.614, 5.158, 18.783], [5.734, 8.214, 16.892], [5.21, 2.0, 24.263], [1.655, 3.777, 17.478], [7.013, 7.829, 20.09], [1.708, 0.631, 22.786], [10.58, 1.896, 20.154], [7.44, 7.289, 15.89], [1.708, 7.242, 24.246], [1.41, 4.686, 19.235], [1.709, 4.44, 24.303], [6.651, 5.51, 15.71], [4.924, 9.744, 15.987], [7.042, 9.0, 18.22], [6.958, 4.763, 22.482], [8.711, 7.248, 24.241], [6.954, 2.043, 22.303], [3.46, 4.76, 22.489], [3.627, 7.419, 20.051], [8.709, 5.881, 22.768], [4.88, 3.084, 19.673], [5.21, 4.444, 24.304], [1.784, 8.428, 19.707], [3.458, 8.539, 23.878], [1.869, 3.104, 20.264], [8.666, -0.12, 18.03], [1.704, 1.997, 24.26], [5.209, 6.015, 20.625], [8.706, 6.208, 20.562], [6.936, 1.11, 18.573], [6.96, 7.293, 22.289], [5.445, 4.314, 16.929], [1.081, 2.632, 14.13], [3.598, 1.041, 18.235], [7.222, 3.904, 19.49], [0.862, 5.13, 15.24], [5.212, 7.247, 24.241], [6.856, 6.354, 18.528], [6.763, 2.058, 20.236], [3.458, 10.015, 22.494], [1.598, 6.102, 20.7], [5.194, 0.842, 20.741], [5.209, 5.879, 22.768], [10.489, 7.568, 20.175], [1.897, 9.79, 17.68], [10.056, 7.205, 15.826], [2.926, 8.504, 14.256], [1.075, 4.539, 13.426], [2.0, 7.734, 16.309], [1.874, 0.196, 14.96], [2.976, 5.51, 16.384], [0.681, 8.062, 13.894], [5.582, 1.427, 16.77], [8.881, 8.779, 20.072], [0.175, 7.157, 12.351], [8.446, 4.757, 16.703], [8.318, 0.932, 16.422], [10.248, 2.914, 16.346], [10.022, 9.047, 17.404], [3.344, 5.469, 18.842], [10.444, 6.234, 18.546], [4.22, 7.823, 18.129], [8.19, 3.344, 12.731]]}, "run_times": ["melt and quench of 2 cells with the learned potential PET-MAD, 64 runs (163 atoms): 2,132 to 4,833 s each on 4 vCPUs (AMD EPYC, Intel Xeon).", "r²SCAN relaxation, 127 runs (163 atoms): 269 to 2,180 s each on 16 vCPUs (AMD EPYC, Intel Xeon).", "HSE06 single point, 4 runs (163 atoms): 701 to 1,604 s each on 16 vCPUs (AMD EPYC, Intel Xeon)."]}